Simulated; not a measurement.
{"formula": "GaS", "space_group": "P6_3/mmc", "property": "point defect", "of": {"defect": "S vacancy"}, "method": {"name": "HSE06 supercell at one k-point, with the atoms held where r²SCAN+rVV10 left them after a search in PBEsol, and corrected for its size", "program": "VASP 6.6.1, with our DFT code for the band gap and the permittivities, and pydefect 0.10.1 for the correction", "known_error": "Seven anion vacancies' levels were 0.5 eV from measured ones on average."}, "notes": ["Charges from +2 to −2 were calculated, in a supercell of 56 atoms whose images lie 9.5 Å apart. There, at one mean-value k-point, away from Γ, VASP relaxed 15 defect structures with PBEsol, and then, with r²SCAN+rVV10, the best at each charge that the defect held. A relaxation stops, often at its first step in the second functional, once it is predicted to gain under 4 meV more in the first or 8 meV in the second, and that gain is counted. One that runs out of steps may have up to 50 meV left. The size correction (after Kumagai and Oba) uses a static permittivity of 5.4 to 9.5 by axis.", "The remaining notes are on the crystal's structure and ground state.", "The gap in r²SCAN+rVV10 is typically 20 to 30% too narrow, by our tests."], "caution": "Some of these results are doubtful; see the notes after them.", "structure": {"cell": {"a": 3.581, "c": 15.507}, "sites": [["Ga", "4e", 0, 0, 0.1714], ["S", "4f", "1/3", "2/3", 0.1024]], "relaxed_in": "r²SCAN+rVV10", "starting_structure": "a calculated one from the Materials Project"}, "values": {"host_band_gap_eV": 2.4, "stable_charges": [0, -1, -2], "transition_levels": [{"charges": "0/-1", "above_valence_band_eV": 1.76, "below_conduction_band_eV": 0.64}, {"charges": "-1/-2", "above_valence_band_eV": 2.2, "below_conduction_band_eV": 0.2}]}, "ground_state": {"method": "r²SCAN+rVV10", "program": "our DFT code", "energy_above_hull_meV_per_atom": 0, "magnetic_order": "none"}, "notes_on_the_results": {"notes": ["VASP then ran HSE06 on four of the defect's structures and on the perfect cell, with the atoms held. Those are the states that were stable in r²SCAN or might become so, and the hybrid hasn't tested any other charge. The valence-band top is the perfect cell's highest level, moved by r²SCAN's step from its k-point to the true top, and the gap of 2.4 eV is HSE06's by our DFT code.", "As the Fermi level rises through the gap, the defect's charge goes from 0 to −1, then −2. (0/−1) lies 1.76 eV above the valence-band top and 0.64 eV below the conduction-band bottom. (−1/−2) lies 2.20 eV above the valence-band top and 0.20 eV below the conduction-band bottom. No positive state was found to be stable in the gap (though the crossing (+1/0) lies only 0.02 eV inside the valence band).", "Counting from the valence-band top, the study from r²SCAN+rVV10's energies, in the same gap, has (0/−1) at 1.64 eV; (−1/−2) at 2.06 eV.", "At a charge of 0, its 3 nearest Ga (at first 2.33 Å away) move about 0.25 Å inwards. At a charge of −1, with one unpaired electron and 41% of the atoms' spin on two Ga, its 3 nearest Ga (at first 2.33 Å away) move by 0.3 to 0.6 Å inwards. At a charge of −2, its 3 nearest Ga (at first 2.33 Å away) move by 0.2 to 0.8 Å inwards.", "That near the conduction-band bottom, and at so high a charge, (−1/−2) may not lie in the gap at all, given the error of the correction for the cell's size."]}, "run_times": {"this_property": ["Our DFT code, r²SCAN single point, 2 runs (8 atoms): 4 s (98 k-points) and 6 s (363 k-points) on 4 vCPUs (Intel Xeon 6975P-C).", "Our DFT code, r²SCAN single point with band energies, 5 runs (8 atoms): from 4 s (98 k-points, bands at 17 k-points) to 8 s (98 k-points, bands at 15 k-points) on 4 vCPUs, summing to 27 s.", "Our DFT code, HSE06 single point with band energies, 2 runs (8 atoms, 98 k-points): 15 s (bands at 1 k-point) and 34 s (bands at 2 k-points) on 16 vCPUs.", "Our DFT code, r²SCAN DFPT Γ-point phonons, permittivity and Born charges with their ground state (8 atoms, 128 k-points, 128-point k-mesh for the density and further k-points of its own for the field's response): 15 s on 16 vCPUs (AMD EPYC).", "pydefect, finite-size charge corrections, 19 runs: 2 to 3 s each on 4 vCPUs, summing to 45 s.", "Its runs, timed or not, include those on the perfect crystal, and the semilocal search for the defect's structures."]}}